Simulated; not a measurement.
{"material": "HfO2 with Si on 3.12% of the cation sites, stress-free", "series": ["Fluorite oxides with 1 Si on cation sites, in a cell of 32 formula units, stress-free: the host changes", "HfO2 with 1 X on cation sites, in a cell of 32 formula units, stress-free: the element X changes", "HfO2 with n Si on cation sites, in a cell of 32 formula units, stress-free: the number n changes"], "method": "Plane-wave PAW DFT in our DFT code, with static nuclei, in a neutral periodic cell of 32 formula units, Hf31SiO64. Structures were searched with the learned potential PET-MAD, which also proposed the steps, and relaxed on r²SCAN+rVV10's forces at the k-point (¼, ¼, ¼). Values in r²SCAN, PBEsol and LDA are each relaxed again in that functional, on its own lattice, and HSE06's are single points on the r²SCAN+rVV10 structures. Energies, gaps and charges are taken on four k-points that include Γ, after a search for lower electronic states, which also tries spin in the main method, and in the others if the gap is narrow. A gap is between the last filled and the first empty level there, a defect's included. The smooth cutoff is centred at 570 eV, or 510 eV in HSE06. The cell's edges are free and its angles held, but for the monoclinic phase's own. The polar phase's long axis is a, its polar and spacer layers alternate along b, and its polar axis is c. Space groups are those of the pure oxides. Each phase was tested for a plateau by relaxing its atoms further, towards 0.001 eV/Å, and then its cell if they moved, and any fall of over 0.5 meV per formula unit was kept. The cations are in one fixed quasi-random arrangement. Coordinations are Hoppe's effective ones, with their weighted bond lengths. The search for the tetragonal phase leans against forms in which Hf and Zr lose their eighth bond, and of two searches for a sevenfold phase, one that keeps it whole is preferred to one that half collapses. Two cells' levels are lined up by the mean electrostatic potential at their O atoms. There is no vibrational, surface or interface energy.", "known_errors": ["The checks against measurements give mean differences, for r²SCAN+rVV10 unless another method is named. Our marks were set beforehand. A value's is in brackets, and changes between compositions or stresses have to be within 50% of their size, with 80% going the right way.", "The polar phase's lattice constants, against measured ones of HfO2 with Ce, Y or Zr and of ZrO2: 0.6% off on 16 values (mark 1%). This met our marks.", "The HSE06 gap, against a film of Hf0.5Zr0.5O2: 6% too high on 1 value (mark 10%). This met our marks.", "The tetragonal phase's energy over the monoclinic's at 0 K, against the heats of that change in hot HfO2 and ZrO2: 28% too high on 2 values (mark 30%); the change is 98% off. This missed our marks.", "Whether the dopants with which one lab found a high remanent polarisation (Y, La, Sr, Ba, Nd, Sm and Er) favour polar over monoclinic HfO2, at 6.25%, more than those with a low one (Al, Ga, In, Mg, Co and Ni): 42 of 42 pairs go the right way. This met our marks. The order within either group wasn't tested.", "Which way HfO2's phases move with more Y, Sr, Ba, Mg or Ce, against experiment: 5 of 6 go the right way. This met our marks. The wrong one is Mg's.", "Other dopants weren't checked, nor the effects of vacancies or strain.", "VASP's r²SCAN+rVV10 differs by 6% on 23 energies (of 36 meV per formula unit on average).", "In undoped crystals, on 33 energies (of 47 meV per formula unit on average), the differences from the RPA are 6% for r²SCAN+rVV10, 33% for r²SCAN, 13% for PBEsol, 35% for LDA and 50% for HSE06.", "A doped cell's stress-free phases are searched twice, the second time harder. So a lower form may remain.", "Another quasi-random arrangement of the dopants changed 84 energies between phases by 24% on average, and 28 meV per formula unit at most."], "energy_over_the_polar_phase_meV_per_formula_unit": {"monoclinic (P2₁/c)": {"r²SCAN+rVV10": -42.3, "r²SCAN": -59.4, "PBEsol": -58.6, "LDA": -48.8, "HSE06": -68.4, "methods_agree_on_the_sign": "yes"}, "antipolar orthorhombic (Pbca)": {"r²SCAN+rVV10": -6.7, "r²SCAN": -1.2, "PBEsol": -3.3, "LDA": -6.4, "HSE06": 2.0, "methods_agree_on_the_sign": "too close to tell"}, "tetragonal (P4₂/nmc)": {"r²SCAN+rVV10": 28.1, "r²SCAN": 21.2, "PBEsol": 30.4, "LDA": 22.6, "HSE06": 25.5, "methods_agree_on_the_sign": "yes"}, "non-polar orthorhombic (Pbcn)": {"r²SCAN+rVV10": 44.1, "r²SCAN": 4.8, "PBEsol": 42.7, "LDA": 95.8, "HSE06": -17.3, "methods_agree_on_the_sign": "no"}}, "lowest_of_these": {"r²SCAN+rVV10": "monoclinic", "r²SCAN": "monoclinic", "PBEsol": "monoclinic", "LDA": "monoclinic", "HSE06": "monoclinic"}, "changes": {"from": "HfO2, stress-free", "the monoclinic (P2₁/c) phase's energy over the polar phase's, in meV per formula unit": {"r²SCAN+rVV10": 1.9, "r²SCAN": 2.3, "PBEsol": 2.2, "LDA": 0.8, "HSE06": 0.9, "methods_agree_on_the_sign": "too close to tell"}, "the antipolar orthorhombic (Pbca) phase's energy over the polar phase's, in meV per formula unit": {"r²SCAN+rVV10": 13.1, "r²SCAN": 14.8, "PBEsol": 13.4, "LDA": 12.2, "HSE06": 15.4, "methods_agree_on_the_sign": "yes"}, "the tetragonal (P4₂/nmc) phase's energy over the polar phase's, in meV per formula unit": {"r²SCAN+rVV10": -53.2, "r²SCAN": -61.5, "PBEsol": -44.9, "LDA": -45.7, "HSE06": -51.7, "methods_agree_on_the_sign": "yes"}, "the non-polar orthorhombic (Pbcn) phase's energy over the polar phase's, in meV per formula unit": {"r²SCAN+rVV10": -21.8, "r²SCAN": -15.6, "PBEsol": -19.9, "LDA": -27.2, "HSE06": -13.2, "methods_agree_on_the_sign": "yes"}, "the polar phase's gap, in eV": {"r²SCAN+rVV10": -0.08, "r²SCAN": -0.05, "PBEsol": -0.08, "LDA": -0.1, "HSE06": -0.07, "methods_agree_on_the_sign": "yes"}, "the polar phase's last filled and first empty levels, in eV": {"HSE06": [0.03, -0.04]}}, "phases": {"polar orthorhombic (Pca2₁)": {"search": "PET-MAD relaxed 51 starts, of which 51 kept this phase, and r²SCAN+rVV10 refined 2.", "r²SCAN+rVV10": {"a_b_c_A": [5.245, 5.002, 5.031], "volume_per_cation_site_A3": 33.0, "by_element": {"Si": {"coordination": 5.3, "bond_A": 1.816, "bader_charge_e": 3.29}, "Hf": {"coordination": 6.6, "bond_A": 2.125, "bader_charge_e": 2.73}, "O": {"coordination": 3.3, "bond_A": 2.106, "bader_charge_e": -1.37}}, "mean_anion_shifts_from_fluorite_A": {"tetragonal_along_a": 0.372, "polar_along_c": 0.261, "antipolar_along_c": 0.279}, "rms_shift_from_the_pure_phase_A": 0.12}, "r²SCAN": {"a_b_c_A": [5.266, 5.016, 5.046]}, "PBEsol": {"a_b_c_A": [5.241, 5.002, 5.029]}, "LDA": {"a_b_c_A": [5.19, 4.962, 4.985]}, "gap_eV": {"r²SCAN+rVV10": 4.9, "r²SCAN": 4.93, "PBEsol": 4.3, "LDA": 4.27, "HSE06": 6.07}}, "monoclinic (P2₁/c)": {"search": "PET-MAD relaxed 51 starts, of which 51 kept this phase, and r²SCAN+rVV10 refined 2.", "r²SCAN+rVV10": {"a_b_c_A": [5.291, 5.084, 5.147], "angles_deg": [90.0, 90.0, 99.2], "volume_per_cation_site_A3": 34.17, "by_element": {"Si": {"coordination": 4.9, "bond_A": 1.792, "bader_charge_e": 3.28}, "Hf": {"coordination": 6.6, "bond_A": 2.12, "bader_charge_e": 2.72}, "O": {"coordination": 3.3, "bond_A": 2.104, "bader_charge_e": -1.37}}}, "r²SCAN": {"a_b_c_A": [5.318, 5.105, 5.149], "angles_deg": [90.0, 90.0, 99.4]}, "PBEsol": {"a_b_c_A": [5.286, 5.084, 5.148], "angles_deg": [90.0, 90.0, 99.4]}, "LDA": {"a_b_c_A": [5.227, 5.036, 5.111], "angles_deg": [90.0, 90.0, 99.4]}, "gap_eV": {"r²SCAN+rVV10": 4.52, "r²SCAN": 4.59, "PBEsol": 3.91, "LDA": 3.83, "HSE06": 5.65}, "last_filled_and_first_empty_levels'_shifts_from_the_polar_phase_eV": {"HSE06": [0.09, -0.33]}}, "antipolar orthorhombic (Pbca)": {"search": "PET-MAD relaxed 51 starts, of which 51 kept this phase, and r²SCAN+rVV10 refined 4.", "r²SCAN+rVV10": {"a_b_c_A": [5.203, 4.98, 5.045], "volume_per_cation_site_A3": 32.68, "by_element": {"Si": {"coordination": 4.7, "bond_A": 1.771, "bader_charge_e": 3.27}, "Hf": {"coordination": 6.8, "bond_A": 2.132, "bader_charge_e": 2.73}, "O": {"coordination": 3.3, "bond_A": 2.109, "bader_charge_e": -1.37}}}, "r²SCAN": {"a_b_c_A": [5.212, 4.995, 5.061]}, "PBEsol": {"a_b_c_A": [5.201, 4.98, 5.044]}, "LDA": {"a_b_c_A": [5.16, 4.938, 4.998]}, "gap_eV": {"r²SCAN+rVV10": 4.52, "r²SCAN": 4.53, "PBEsol": 3.92, "LDA": 3.9, "HSE06": 5.66}, "last_filled_and_first_empty_levels'_shifts_from_the_polar_phase_eV": {"HSE06": [0.09, -0.33]}}, "tetragonal (P4₂/nmc)": {"search": "PET-MAD relaxed 51 starts, of which 51 kept this phase, and r²SCAN+rVV10 refined 6.", "r²SCAN+rVV10": {"a_b_c_A": [5.177, 5.039, 5.039], "volume_per_cation_site_A3": 32.86, "by_element": {"Si": {"coordination": 4.0, "bond_A": 1.675, "bader_charge_e": 3.3}, "Hf": {"coordination": 6.5, "bond_A": 2.13, "bader_charge_e": 2.74}, "O": {"coordination": 3.1, "bond_A": 2.102, "bader_charge_e": -1.38}}, "rms_shift_from_the_pure_phase_A": 0.15, "share_of_Hf_and_Zr_with_eight_bonds_of_those_that_vacancies_allow": 1}, "r²SCAN": {"a_b_c_A": [5.247, 5.059, 5.093]}, "PBEsol": {"a_b_c_A": [5.166, 5.038, 5.038]}, "LDA": {"a_b_c_A": [5.09, 4.999, 4.999]}, "gap_eV": {"r²SCAN+rVV10": 5.14, "r²SCAN": 4.97, "PBEsol": 4.49, "LDA": 4.35, "HSE06": 6.31}, "last_filled_and_first_empty_levels'_shifts_from_the_polar_phase_eV": {"HSE06": [-0.13, 0.11]}}, "non-polar orthorhombic (Pbcn)": {"search": "PET-MAD relaxed 51 starts, of which 51 kept this phase, and r²SCAN+rVV10 refined 2.", "r²SCAN+rVV10": {"a_b_c_A": [5.682, 4.883, 5.175], "volume_per_cation_site_A3": 35.9, "by_element": {"Si": {"coordination": 5.8, "bond_A": 1.837, "bader_charge_e": 3.3}, "Hf": {"coordination": 5.8, "bond_A": 2.079, "bader_charge_e": 2.74}, "O": {"coordination": 2.9, "bond_A": 2.065, "bader_charge_e": -1.38}}}, "r²SCAN": {"a_b_c_A": [5.71, 4.886, 5.193]}, "PBEsol": {"a_b_c_A": [5.683, 4.888, 5.172]}, "LDA": {"a_b_c_A": [5.604, 4.869, 5.117]}, "gap_eV": {"r²SCAN+rVV10": 5.03, "r²SCAN": 4.97, "PBEsol": 4.41, "LDA": 4.52, "HSE06": 6.19}, "last_filled_and_first_empty_levels'_shifts_from_the_polar_phase_eV": {"HSE06": [-0.25, -0.13]}}}, "r²SCAN+rVV10_structure_of_the_polar_phase": {"cell_A": [[10.49, 0.0, 0.0], [0.0, 10.005, 0.0], [0.0, 0.0, 10.062]], "fractional_positions": {"Si": "0.0317 0.9925 0.0122", "Hf": "0.0169 0.0103 0.4963; 0.9878 0.2335 0.2370; 0.9775 0.2377 0.7527; 0.0160 0.5097 0.9990; 0.0132 0.5043 0.5018; 0.9859 0.7421 0.2502; 0.9840 0.7475 0.7513; 0.2379 0.0085 0.2484; 0.2244 0.0076 0.7577; 0.2671 0.2479 0.0074; 0.2658 0.2407 0.5012; 0.2334 0.5090 0.2530; 0.2309 0.5094 0.7475; 0.2660 0.7402 0.0013; 0.2641 0.7420 0.5010; 0.5127 0.0081 0.0007; 0.5142 0.0108 0.5000; 0.4886 0.2429 0.2517; 0.4797 0.2438 0.7493; 0.5178 0.5118 0.9973; 0.5169 0.5088 0.5004; 0.4849 0.7398 0.2513; 0.4812 0.7418 0.7487; 0.7342 0.0047 0.2483; 0.7277 0.0102 0.7462; 0.7632 0.2425 0.9966; 0.7694 0.2415 0.4938; 0.7370 0.5068 0.2480; 0.7354 0.5112 0.7489; 0.7676 0.7500 0.0015; 0.7670 0.7421 0.4996", "O": "0.1402 0.1376 0.1213; 0.1187 0.1460 0.3734; 0.1327 0.1475 0.6314; 0.0781 0.1118 0.8845; 0.0721 0.4050 0.1736; 0.1841 0.4110 0.4321; 0.0645 0.4103 0.6807; 0.1797 0.4048 0.9238; 0.1351 0.6443 0.1271; 0.1149 0.6430 0.3762; 0.1316 0.6463 0.6259; 0.1157 0.6473 0.8767; 0.0641 0.9123 0.1671; 0.1815 0.9079 0.4228; 0.0659 0.9091 0.6723; 0.1764 0.9122 0.9450; 0.3891 0.1078 0.1276; 0.3673 0.1049 0.3754; 0.3807 0.1045 0.6269; 0.3504 0.1127 0.8776; 0.3196 0.3408 0.1840; 0.4346 0.3386 0.4316; 0.3158 0.3430 0.6778; 0.4326 0.3432 0.9319; 0.3851 0.6050 0.1252; 0.3664 0.6054 0.3757; 0.3825 0.6068 0.6240; 0.3648 0.6050 0.8748; 0.3177 0.8391 0.1807; 0.4328 0.8397 0.4317; 0.3099 0.8402 0.6842; 0.4281 0.8431 0.9272; 0.6398 0.1412 0.1244; 0.6184 0.1437 0.3733; 0.6313 0.1490 0.6227; 0.5995 0.1426 0.8757; 0.5703 0.4093 0.1765; 0.6823 0.4093 0.4262; 0.5660 0.4133 0.6817; 0.6836 0.4124 0.9262; 0.6371 0.6453 0.1231; 0.6177 0.6440 0.3736; 0.6339 0.6456 0.6234; 0.6152 0.6491 0.8737; 0.5666 0.9078 0.1791; 0.6832 0.9113 0.4297; 0.5612 0.9104 0.6779; 0.6812 0.9127 0.9293; 0.9060 0.0943 0.0946; 0.8698 0.1040 0.3609; 0.8824 0.1048 0.6146; 0.8362 0.1324 0.8521; 0.8205 0.3336 0.1782; 0.9351 0.3383 0.4214; 0.8181 0.3472 0.6678; 0.9297 0.3483 0.9255; 0.8869 0.6045 0.1262; 0.8662 0.6055 0.3754; 0.8849 0.6100 0.6263; 0.8661 0.6190 0.8769; 0.8165 0.8362 0.1839; 0.9334 0.8419 0.4279; 0.8155 0.8417 0.6815; 0.9398 0.8686 0.9372"}}, "notes_on_the_results": {"doubts": ["Of the Hf and Zr that could have eight bonds in the tetragonal cell, fewer keep them in r²SCAN (32%) than in r²SCAN+rVV10 (100%). So that cell has distorted there, and part of the difference between the functionals is one of structure."]}, "run_times": ["one phase's search with PET-MAD, and its r²SCAN+rVV10 relaxations in our DFT code, 5 runs (96 atoms): 191 to 405 s each on 4 vCPUs (AMD EPYC).", "one phase's search with PET-MAD, and its r²SCAN+rVV10 relaxations in our DFT code, 5 runs (96 atoms): 158 to 562 s each on 8 vCPUs (AMD EPYC).", "tighter r²SCAN+rVV10 relaxations of the phases in our DFT code, 5 runs (96 atoms): 75 to 386 s each on 8 vCPUs (AMD EPYC, Intel Xeon).", "r²SCAN+rVV10 single points in our DFT code, with a search for lower electronic states and Bader charges (96 atoms): 1,404 s on 8 vCPUs (AMD EPYC).", "the phases, bands and saddle relaxed again in r²SCAN, in our DFT code, with steps from PET-MAD (96 atoms): 3,344 s on 4 vCPUs (AMD EPYC).", "tighter r²SCAN relaxations of the phases in our DFT code (96 atoms): 273 s on 8 vCPUs (AMD EPYC).", "r²SCAN single points in our DFT code, with a search for lower electronic states (96 atoms): 654 s on 8 vCPUs (AMD EPYC).", "the phases, bands and saddle relaxed again in PBEsol, in our DFT code, with steps from PET-MAD (96 atoms): 2,053 s on 4 vCPUs (AMD EPYC).", "tighter PBEsol relaxations of the phases in our DFT code (96 atoms): 214 s on 8 vCPUs (AMD EPYC).", "PBEsol single points in our DFT code, with a search for lower electronic states (96 atoms): 152 s on 8 vCPUs (AMD EPYC).", "the phases, bands and saddle relaxed again in LDA, in our DFT code, with steps from PET-MAD (96 atoms): 2,670 s on 4 vCPUs (AMD EPYC).", "tighter LDA relaxations of the phases in our DFT code (96 atoms): 1,725 s on 8 vCPUs (Intel Xeon).", "LDA single points in our DFT code, with a search for lower electronic states (96 atoms): 142 s on 8 vCPUs (AMD EPYC).", "HSE06 single points in our DFT code, with a search for lower electronic states (96 atoms): 78 s on one H200.", "r²SCAN+rVV10 single points in our DFT code, with a search for lower electronic states (96 atoms): 117 s on 16 vCPUs (AMD EPYC).", "HSE06 single points in our DFT code, with a search for lower electronic states (96 atoms): 97 s on one H100."]}